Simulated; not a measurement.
{"formula": "InSiTe3", "space_group": "P-31m", "property": "point defect", "of": {"defect": "O on Te's site"}, "method": {"name": "r²SCAN+rVV10 supercell at one k-point, searched from several starting structures in PBEsol, corrected for its size, and set against HSE06's band edges", "program": "VASP 6.6.1, with our DFT code for the band edges and the permittivity, and pydefect 0.10.1 for the correction", "known_error": "This sort of defect wasn't checked systematically, but donors' levels deeper than 0.1 eV were 0.4 eV from measured ones on average, and anion vacancies' 0.6 eV; formation energies were 0.5 eV off for Schottky and Frenkel pairs, nearly all in halides, and a like calculation of neutral oxygen vacancies was 0.8 eV off."}, "notes": ["Charges from +2 to −2 were calculated, in a supercell of 50 atoms whose images lie 10.1 Å apart. There, at one mean-value k-point, away from Γ, VASP relaxed 14 defect structures with PBEsol, and then, with r²SCAN+rVV10, the best at each charge that the defect held. A relaxation stops, often at its first step in the second functional, once it is predicted to gain under 4 meV more in the first or 8 meV in the second, and that gain is counted. One that runs out of steps may have up to 50 meV left. The size correction (after Kumagai and Oba) uses a static permittivity of 9 to 21 by axis.", "O₂ is taken as no richer than at 1000 K and 1 bar, and all else is at 0 K.", "The remaining notes are on the crystal's structure and ground state.", "Without spin–orbit coupling, a narrow gap in r²SCAN+rVV10 of a compound of Sb, Te, Hg or Tl can be too wide as well as too narrow.", "With spin–orbit coupling a gap in r²SCAN+rVV10 is usually too narrow, so it needn't be nearer the real one than the gap without."], "caution": "Some of these results are doubtful; see the notes after them.", "structure": {"cell": {"a": 7.076, "c": 7.212}, "sites": [["In", "2c", "1/3", "2/3", 0], ["Si", "2e", 0, 0, 0.1602], ["Te", "6k", 0.3389, 0, 0.2627]], "relaxed_in": "r²SCAN+rVV10", "starting_structure": "a calculated one from the Materials Project"}, "values": {"host_band_gap_eV": 0.95, "stable_charges": [2, 0], "transition_levels": [{"charges": "+2/0", "above_valence_band_eV": 0.12, "below_conduction_band_eV": 0.84}], "formation_energy_with_fermi_level_at_valence_band_top_eV": {"+2": 2.12, "+1": 2.65, "0": 2.36}, "formation_energy_with_fermi_level_in_mid_gap_eV": 2.36, "growth_for_these_energies": {"favours_the_defect": "most", "chemical_potentials_from_elements_at_0_K_eV": {"O": -4.58, "Te": -0.29}, "in_equilibrium_with": ["elemental Si", "solid In₇Te₁₀ from the Materials Project", "solid SiO₂ from the Materials Project"]}, "capture_of_a_carrier": {"charge_before": 1, "captures": "hole", "zero_phonon_line_eV": 0.52, "relaxation_energy_eV": 0.63, "mean_phonon_energy_meV": 5, "huang_rhys_factor": 136.8, "classical_barrier_to_nonradiative_capture_eV": 0.0, "emission_peak_if_radiative_eV": null, "emission_width_at_300_K_eV": null}}, "ground_state": {"method": "r²SCAN+rVV10", "program": "our DFT code", "energy_above_hull_meV_per_atom": 0, "magnetic_order": "none"}, "notes_on_the_results": {"notes": ["Aligned by the mean electrostatic potential, HSE06's valence-band top lies 0.20 eV below r²SCAN+rVV10's, and its conduction-band bottom 0.11 eV above r²SCAN+rVV10's, whose gap is 0.64 eV with the supercell's settings. These values leave out spin–orbit coupling, which narrows the ground state's gap by 0.10 eV. Unless it is said below, a deep level stays put while those edges move, so its depth changes by that edge's shift.", "The level (+2/0) takes more than one electron at once (negative U), and there the charge +1 lies 0.40 eV higher.", "At a charge of 0, it has 1 Si at 1.65 Å and 2 In at 2.43 to 2.46 Å, where Te had 1 Si at 2.51 Å and 2 In at 3.01 Å, and lies 0.9 Å off the site. At a charge of +2, it has 1 Si at 1.61 Å and 1 In at 2.15 Å, where Te had 1 Si at 2.51 Å and 2 In at 3.01 Å, and lies 0.7 Å off the site, and 2 Te atoms have moved 0.7 to 0.9 Å towards the defect's site.", "At a charge of +1 the defect can capture a hole from the valence-band top, which frees 0.52 eV. The atoms then move, by 10.9 amu^½ Å in mass-weighted distance, and give 0.63 eV to phonons, which is more than that, so it gives off no light. By the forces that set off that motion, the phonons' mean energy is 5 meV, and so the Huang–Rhys factor is 137. The two states' parabolas cross 0.00 eV up, which is the classical barrier to capture without light. Any error in HSE06's gap passes into these energies. This capture is at the level (+2/+1), 0.52 eV above the valence-band top and 0.43 eV below the conduction-band bottom. That isn't among the levels above, since the state at a charge of +1 misses being stable by 0.40 eV where it comes nearest. In that state, with one unpaired electron and 60% of the atoms' spin on two Te, it has 1 Si at 1.61 Å and 1 In at 2.19 Å, where Te had 1 Si at 2.51 Å and 2 In at 3.01 Å, and lies 0.8 Å off the site. Stiff modes rule the phonons' mean energy, so the Huang–Rhys factor is a lower bound. In our tests in GaN, this method's emission peaks were 0.15 to 0.9 eV too low.", "That near the valence-band top, and at so high a charge, (+2/0) may not lie in the gap at all, given the error of the correction for the cell's size.", "The level (+2/0) lies inside r²SCAN's own valence band, and would leave the gap if it moved with that edge to HSE06's. An electron that might trap itself beside it wasn't sought. Only the nearest neighbours are listed, so longer bonds may be left out."]}, "run_times": {"this_property": ["Our DFT code, r²SCAN single point, 2 runs (10 atoms): 5 s (4×4×4 k-mesh) and 7 s (150 k-points) on 4 vCPUs (AMD EPYC).", "Our DFT code, r²SCAN single point with band energies (10 atoms, 81 k-points, bands at 66 k-points): 5 s on 16 vCPUs (AMD EPYC).", "Our DFT code, r²SCAN single point with band energies, 4 runs (10 atoms): from 6 s (4×4×4 k-mesh, bands at 4 k-points) to 8 s (81 k-points, bands at 33 k-points) on 4 vCPUs (AMD EPYC), summing to 29 s.", "Our DFT code, HSE06 single point with band energies (10 atoms, 4×4×4 k-mesh, bands at 3 k-points): 86 s on 16 vCPUs (AMD EPYC).", "Our DFT code, r²SCAN DFPT Γ-point phonons, permittivity and Born charges with their ground state (10 atoms, 81 k-points, 192-point k-mesh for the density and further k-points of its own for the field's response): 76 s on 16 vCPUs (AMD EPYC).", "pydefect, finite-size charge corrections, 17 runs: 2 to 4 s each on 4 vCPUs (AMD EPYC), summing to 56 s.", "Its runs, timed or not, include those on the perfect crystal, and any on an element, but not those behind its hull of competing phases."]}}